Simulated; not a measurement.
{"formula": "PuOs3B2", "space_group": "P6/mmm", "property": "electric field gradients and quadrupole couplings", "method": {"name": "r²SCAN", "program": "dft", "known_error": "These runs use the DFT code's usual PAW data, as the ground state did."}, "notes": ["The gradients are for atoms at rest. Vzz is the tensor's principal value of largest size. A coupling is the size of eQVzz/h, for the isotope's tabulated quadrupole moment Q (Stone, IAEA, INDC(NDS)-0833, 2021).", "Spin–orbit coupling is left out, which can move the gradients at and beside Pu and Os. In our tests it moved some heavy elements' by next to nothing, and Bi's in Bi₂Se₃ by over half.", "We haven't compared a gradient at Os with measurement, so the known error doesn't cover it.", "The gradients are those of the magnetic state, whose order, uneven filling of the orbitals or slight distortion can give a site a gradient or an asymmetry that the structure's symmetry forbids. Where it makes a site's atoms differ, the largest is given. An NQR line leaves out the hyperfine field of that order, which would split it.", "The remaining notes are on the crystal's structure and ground state.", "A partly filled 5f shell has several states in r²SCAN, and a calculation can end in one that is up to 0.1 eV per atom above the lowest, with another gap and another ranking of the magnetic orders. In our tests, r²SCAN's volumes for metals with moments on plutonium ran from 6% too small to 10% too large.", "The ground state's moments on plutonium are the spins alone, without the orbital moments that spin–orbit coupling brings. The real moments on plutonium, and their order, may be quite different, and in many such metals they vanish.", "DFT can miss strong correlation in the 5f bands of plutonium, so the real states at the Fermi level may be quite different.", "r²SCAN can give a metal moments that are too large, or that the real one lacks, and can choose the wrong order."], "caution": "Some of these results are doubtful; see the notes after them.", "structure": {"cell": {"a": 5.569, "c": 2.967}, "sites": [["Pu", "1a", 0, 0, 0], ["Os", "3g", 0.5, 0, 0.5], ["B", "2c", "1/3", "2/3", 0]], "relaxed_in": "r²SCAN", "starting_structure": "a calculated one from the Materials Project"}, "values": {"sites": {"Pu": {"Vzz_1e21_V_per_m2": null}, "Os": {"Vzz_1e21_V_per_m2": 18.6, "asymmetry": 0.45, "Vzz_axis": "at right angles to c", "isotope": "189Os", "quadrupole_coupling_size_MHz": 387, "highest_NQR_line_MHz": 200}, "B": {"Vzz_1e21_V_per_m2": 0.03}}}, "ground_state": {"method": "r²SCAN", "program": "dft", "energy_above_hull_meV_per_atom": 34, "magnetic_order": "antiferromagnetic"}, "notes_on_the_results": {"notes": ["In 10²¹ V/m², Vzz comes out as +83.1 (asymmetry 0.14) at Pu. That isn't given as a value, since the f shell may be partly filled, and this calculation can't be relied on for which of its orbitals are filled.", "By Löwdin's projections in the DFT code, Os's d orbitals hold 6.84 electrons, and dxy + dx²−y² − (dxz + dyz)/2 − dz² is −0.31, with z along the axis of Vzz. These counts move charge from anions to cations, so they compare only between sites with like neighbours, and to about 0.03 electron. A positive imbalance makes Vzz more positive, but uneven p orbitals, which aren't counted, often outweigh it.", "At B, a coarser mesh of k-points may change the gradient by up to a quarter, or by 0.04 × 10²¹ V/m² where it is small.", "At B the asymmetry comes out as 0.69, and 11B's coupling and highest NQR line as 0.025 and 0.013 MHz. Only Vzz is given as a value, and it shows only that the gradient is near zero, since in a metal so small a one may be mostly the k-mesh's noise."]}, "run_times": {"this_property": ["r²SCAN single point with electric field gradients (12 atoms, 1,152 k-points, spin-polarised): 74 s on 16 vCPUs (Intel Xeon).", "r²SCAN single point with electric field gradients on a coarser k-mesh as a check (12 atoms, 576 k-points, spin-polarised): 2.3 min on 4 vCPUs (Intel Xeon).", "r²SCAN single point (12 atoms, 1,000 k-points, spin-polarised): 70 s on 16 vCPUs (AMD EPYC).", "Together these used 48 vCPU-minutes."]}}